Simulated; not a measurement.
{"material": "amorphous SiO₂/largely crystalline HfO₂ with an oxide layer of 50% Mg and 50% Sr, at 10.9×10¹⁴ cations/cm²", "family": "thinner and thicker dipole layers between amorphous silica and largely crystalline hafnia", "design": {"dopant": "Mg", "codopant": "Sr", "share": 50, "cations": 12}, "added_cations_1e14_per_cm2": {"Mg": 5.44, "Sr": 5.44}, "method": "Learned potentials made this structure. NEP89 quenched the two films, and PET-MAD relaxed them, and then, with every mass set to 25 u, melted the middle of the stack at 5000 K, held it at 3200 K for 4.5 ps, cooled it to 1400 K in 9 ps and then to 100 K, and relaxed it. r²SCAN at 500 eV (PAW, Γ point, dipole correction) then relaxed it for up to 12 steps, towards 0.12 eV/Å. Atoms tagged 0 stayed where the potentials put them, and those tagged 2 moved as one body. The undoped stacks' and crystalline oxides' values were calculated beforehand in the DFT code, with the same PAW files. A threshold shift is the vacuum step of a blank, which is the same stack with a layer of HfO₂, less this stack's. The blank's layer has as many cations as this one. What HSE06 adds to the blank is taken from a blank with eight. No cell was tested for whether bonds still join the silica to the hafnia.", "check_against_measurements": "At this dose the method failed its check. With La, Al and Y, mean shifts from the blank were 0.37 V off, where predicting no shift gives 0.29, though the three came out in the measured order. From the stack with no layer, which wasn't the check's zero, they were 0.20 V off. The measured values were interpolated or scaled from other doses, and the other elements and quantities are unchecked at this one. Measured with Mg alone, in other stacks: −0.2 V (Ritzenthaler et al., ICICDT 2015) and −0.5 V (Sato et al., VLSI Symposium 2008), both at unknown doses. Measured with Sr alone, in other stacks: the most negative of five caps of unknown dose (Kirsch et al., Applied Physics Letters, 2008), whose shifts were 0.25 to 0.6 V in size (Sivasubramani et al., VLSI Symposium 2007).", "limits": "There is no silicon channel, gate metal or fixed charge, and the layer was put at the interface by hand. The potentials have no explicit long-range electrostatics. PET-MAD's energies favour large dipoles more than r²SCAN's do, so it probably exaggerates differences between layers. The slab's free faces can set its gap. The melt's height is fixed by an assumed volume for each oxide, which the added thickness mostly repeats.", "note": "This is one small glass. Its step scatters from glass to glass by 0.6 to 1.2 V, depending on the layer, so only the mean of many is a prediction. A state's shares are as the DFT code divides it among the atoms, and another division would give other shares.", "zero_of_the_shifts": "The blank only adds HfO₂ to HfO₂, which should shift nothing, yet its vacuum step lies 0.41 ± 0.05 V from that of the stack with no layer, for an unknown cause. So the zero of these shifts is unsure by about that much, and those from the blank were mostly more negative than the measured ones.", "threshold_shift_of_all_cells_V": {"mean": -1.234, "standard_error": 0.091, "cells": 128, "mean_from_the_stack_with_no_layer": -0.824}, "r2SCAN": {"vacuum_step_hafnia_less_silica_eV": -0.556, "slab_gap_eV": 4.304, "highest_filled_state_shares": {"O": 0.95, "Si": 0.0, "Hf": 0.03, "Mg": 0.01, "Sr": 0.0}, "lowest_empty_state_shares": {"O": 0.39, "Si": 0.0, "Hf": 0.61, "Mg": 0.0, "Sr": 0.0}, "threshold_shift_V": -1.22, "largest_force_left_eV_per_angstrom": 0.116, "dopants": {"Mg": {"effective_coordination_number": 4.13, "oxygen_bond_angstrom": 2.013, "share_of_its_oxygens_on_Si": 0.52, "share_of_its_oxygens_on_Hf": 0.48}, "Sr": {"effective_coordination_number": 5.4, "oxygen_bond_angstrom": 2.555, "share_of_its_oxygens_on_Si": 0.62, "share_of_its_oxygens_on_Hf": 0.41}}, "Si_O_Si_bridges": 40, "oxygens_on_one_Si": 16, "O_O_bonds": 0}, "structure_from_the_learned_potentials": {"cell_angstrom": [10.5, 10.5, 30.0], "elements": "O Si O Si O O O O O O Si O Si O O O O Si O Si O O O Si O O Si O O O O Si Si Si O O Si O Si O O O O O O O Si Si Si O Si O Si Si O Si O O O O Si O Si Si O O O O O O Si O O Hf O O O O O O O Hf O O Hf O O Hf Hf Hf Hf O O O O O Hf O O O O O Hf O Hf Hf Hf O Hf O Hf Hf O O O Hf O Hf Hf O O O O Hf O O O O O O Hf O O Hf O O Hf O O Hf Hf O O O O O Mg O O Mg O Sr O O O O Sr Mg Mg Mg Sr O O Mg Sr O Sr Sr", "tags": "100011000101101101011011100110011111000111001110001001111000010000000100112112122211122211122211212112212121122112112112212212222112221121122211111111111111111111111111", "positions_angstrom": [[1.093, 0.528, 10.536], [8.499, 0.38, 6.69], [6.005, 5.307, 8.282], [9.253, 5.872, 7.225], [5.768, 2.691, 14.709], [7.005, 3.823, 10.144], [2.183, 1.842, 8.471], [8.112, 10.235, 8.133], [0.698, 2.908, 6.551], [6.436, 8.985, 9.713], [9.8, 2.844, 7.398], [0.202, 6.281, 10.483], [1.025, 1.848, 9.582], [5.594, 0.103, 7.664], [2.457, 5.148, 11.504], [7.748, 2.178, 12.045], [1.512, 9.627, 8.14], [7.154, 8.559, 11.139], [10.091, 1.973, 8.734], [9.655, 7.293, 9.965], [4.278, 4.004, 9.935], [7.318, 10.379, 5.678], [6.452, 1.006, 10.024], [3.055, 3.754, 11.04], [7.739, 10.023, 11.725], [7.854, 5.862, 6.393], [1.434, 7.113, 6.376], [2.89, 2.738, 15.388], [2.533, 8.611, 10.152], [1.994, 0.681, 6.11], [9.397, 4.352, 7.764], [1.823, 8.557, 13.72], [1.3, 3.029, 15.291], [5.908, 1.119, 14.345], [2.162, 6.591, 16.067], [6.223, 7.83, 12.208], [5.011, 2.874, 6.475], [5.503, 6.865, 6.175], [4.252, 7.87, 6.183], [8.355, 7.514, 10.917], [3.664, 5.524, 14.066], [0.602, 2.082, 14.176], [9.069, 6.907, 8.489], [4.816, 9.271, 5.467], [10.332, 8.807, 10.002], [1.506, 3.09, 10.541], [7.581, 3.837, 11.683], [2.5, 8.381, 8.531], [2.096, 2.129, 6.866], [8.59, 2.023, 6.668], [1.135, 9.399, 10.698], [5.71, 4.23, 5.894], [5.738, 3.947, 9.159], [2.179, 5.833, 14.599], [6.48, 4.502, 12.665], [6.849, 0.903, 11.609], [9.494, 10.477, 16.196], [1.685, 7.072, 7.996], [0.053, 6.23, 6.257], [9.991, 10.393, 6.384], [1.025, 9.971, 6.61], [3.429, 8.716, 13.569], [6.66, 10.376, 8.846], [6.28, 5.552, 6.682], [3.852, 8.416, 7.65], [5.303, 1.534, 5.593], [3.381, 3.003, 6.441], [5.571, 2.79, 8.02], [1.128, 8.597, 5.781], [5.627, 0.835, 12.702], [5.718, 0.02, 6.041], [2.946, 6.941, 5.69], [1.535, 2.519, 20.079], [8.37, 9.055, 19.188], [6.397, 9.128, 22.713], [8.204, 5.05, 20.831], [9.735, 0.077, 18.769], [6.394, 3.881, 22.714], [8.082, 3.043, 16.965], [8.147, 3.555, 24.525], [8.146, 8.806, 24.526], [4.644, 4.995, 23.008], [9.86, 5.188, 18.678], [1.116, 10.483, 20.872], [8.141, 3.974, 18.677], [9.895, 9.129, 22.71], [1.153, 1.113, 24.473], [8.145, 10.244, 23.0], [6.439, 6.684, 16.696], [2.844, 0.944, 20.296], [7.952, 9.378, 15.649], [9.898, 1.154, 22.519], [4.647, 1.113, 24.472], [2.893, 3.882, 22.715], [4.684, 5.09, 20.86], [4.184, 2.458, 20.134], [4.647, 10.243, 23.001], [8.01, 7.604, 20.514], [1.144, 3.553, 24.533], [0.555, 2.865, 16.738], [7.443, 5.813, 15.289], [6.396, 6.405, 22.523], [2.895, 7.659, 24.104], [6.353, 10.243, 18.847], [2.895, 2.406, 24.1], [3.297, 6.398, 17.63], [9.896, 2.408, 24.101], [1.125, 4.591, 14.692], [10.055, 1.184, 20.39], [1.141, 8.806, 24.527], [1.146, 4.994, 23.007], [9.877, 6.33, 20.294], [6.795, 2.734, 19.509], [2.898, 1.159, 22.513], [5.327, 7.651, 19.726], [2.953, 4.132, 20.407], [4.641, 3.553, 24.528], [6.433, 6.235, 20.406], [4.467, 9.12, 18.787], [9.899, 3.878, 22.714], [8.139, 1.116, 24.47], [1.153, 5.174, 20.866], [1.152, 6.366, 24.477], [1.144, 10.245, 23.0], [7.756, 8.266, 17.419], [2.9, 6.409, 22.52], [2.894, 9.133, 22.718], [9.895, 6.405, 22.523], [8.147, 6.365, 24.478], [3.09, 0.15, 18.491], [6.249, 1.097, 20.344], [6.394, 1.156, 22.514], [4.647, 8.803, 24.526], [6.396, 7.657, 24.105], [4.779, 0.318, 15.167], [6.311, 8.132, 15.126], [9.896, 7.661, 24.102], [4.876, 5.399, 16.908], [6.988, 5.678, 18.488], [6.394, 2.408, 24.098], [8.148, 4.995, 23.005], [4.646, 6.362, 24.482], [4.569, 10.348, 20.808], [7.408, 0.605, 14.642], [8.796, 8.47, 14.207], [8.15, 0.186, 20.809], [0.728, 3.765, 18.498], [4.645, 8.082, 17.024], [9.059, 4.343, 12.026], [4.746, 3.941, 13.563], [1.174, 9.259, 12.321], [9.827, 0.153, 13.58], [9.645, 2.641, 19.143], [2.764, 7.921, 18.76], [1.473, 6.969, 13.617], [2.645, 4.642, 18.504], [8.195, 3.674, 14.662], [7.366, 7.125, 13.75], [9.508, 1.627, 17.25], [0.43, 4.794, 11.547], [2.866, 1.003, 13.61], [10.12, 7.986, 19.205], [1.326, 9.499, 14.891], [4.566, 8.887, 15.163], [3.977, 6.946, 11.945], [3.642, 2.876, 12.242], [4.642, 2.892, 17.005], [0.974, 9.241, 17.455]]}, "structure_after_r2SCAN": {"cell_angstrom": [10.5, 10.5, 30.0], "elements": "O Si O Si O O O O O O Si O Si O O O O Si O Si O O O Si O O Si O O O O Si Si Si O O Si O Si O O O O O O O Si Si Si O Si O Si Si O Si O O O O Si O Si Si O O O O O O Si O O Hf O O O O O O O Hf O O Hf O O Hf Hf Hf Hf O O O O O Hf O O O O O Hf O Hf Hf Hf O Hf O Hf Hf O O O Hf O Hf Hf O O O O Hf O O O O O O Hf O O Hf O O Hf O O Hf Hf O O O O O Mg O O Mg O Sr O O O O Sr Mg Mg Mg Sr O O Mg Sr O Sr Sr", "tags": "100011000101101101011011100110011111000111001110001001111000010000000100112112122211122211122211212112212121122112112112212212222112221121122211111111111111111111111111", "positions_angstrom": [[1.092, 0.494, 10.511], [8.499, 0.38, 6.69], [6.005, 5.307, 8.282], [9.253, 5.872, 7.225], [5.734, 2.538, 14.6], [7.011, 3.811, 10.125], [2.183, 1.842, 8.471], [8.112, 10.235, 8.133], [0.698, 2.908, 6.551], [6.429, 8.971, 9.674], [9.8, 2.844, 7.398], [0.17, 6.231, 10.508], [1.021, 1.83, 9.58], [5.594, 0.103, 7.664], [2.435, 5.107, 11.474], [7.631, 2.171, 12.068], [1.512, 9.627, 8.14], [7.129, 8.53, 11.104], [10.091, 1.973, 8.734], [9.648, 7.258, 9.972], [4.282, 4.023, 9.93], [7.318, 10.379, 5.678], [6.427, 1.005, 10.005], [3.041, 3.72, 11.017], [7.708, 9.998, 11.687], [7.854, 5.862, 6.393], [1.434, 7.113, 6.376], [2.743, 2.578, 15.308], [2.532, 8.597, 10.146], [1.994, 0.681, 6.11], [9.397, 4.352, 7.764], [1.783, 8.422, 13.63], [1.172, 2.863, 15.069], [5.841, 0.961, 14.268], [1.956, 6.292, 15.935], [6.169, 7.771, 12.114], [5.011, 2.874, 6.475], [5.503, 6.865, 6.175], [4.252, 7.87, 6.183], [8.34, 7.495, 10.9], [3.618, 5.422, 13.974], [0.556, 1.877, 13.942], [9.069, 6.907, 8.489], [4.816, 9.271, 5.467], [10.32, 8.772, 9.965], [1.499, 3.054, 10.545], [7.554, 3.828, 11.672], [2.5, 8.381, 8.531], [2.096, 2.129, 6.866], [8.59, 2.023, 6.668], [1.114, 9.368, 10.664], [5.71, 4.23, 5.894], [5.738, 3.947, 9.159], [2.095, 5.658, 14.424], [6.462, 4.563, 12.619], [6.794, 0.866, 11.59], [9.39, 10.221, 16.01], [1.685, 7.072, 7.996], [0.053, 6.23, 6.257], [9.991, 10.393, 6.384], [1.025, 9.971, 6.61], [3.38, 8.603, 13.452], [6.66, 10.376, 8.846], [6.28, 5.552, 6.682], [3.852, 8.416, 7.65], [5.303, 1.534, 5.593], [3.381, 3.003, 6.441], [5.571, 2.79, 8.02], [1.128, 8.597, 5.781], [5.535, 0.713, 12.62], [5.718, 0.02, 6.041], [2.946, 6.941, 5.69], [1.344, 2.2, 19.858], [8.214, 8.77, 19.039], [6.206, 8.809, 22.499], [8.017, 4.724, 20.63], [9.567, -0.189, 18.58], [6.204, 3.562, 22.5], [7.867, 2.731, 16.819], [7.956, 3.236, 24.311], [7.956, 8.488, 24.312], [4.454, 4.677, 22.794], [9.652, 4.938, 18.467], [0.933, 10.175, 20.664], [7.958, 3.682, 18.515], [9.705, 8.81, 22.495], [0.962, 0.794, 24.259], [7.954, 9.925, 22.786], [6.289, 6.439, 16.547], [2.656, 0.637, 20.088], [7.846, 9.097, 15.495], [9.708, 0.836, 22.304], [4.456, 0.794, 24.258], [2.702, 3.563, 22.501], [4.489, 4.782, 20.64], [4.0, 2.148, 19.903], [4.456, 9.924, 22.786], [7.836, 7.278, 20.31], [0.953, 3.234, 24.319], [0.287, 2.762, 16.444], [7.346, 5.584, 15.19], [6.205, 6.086, 22.309], [2.704, 7.34, 23.89], [6.162, 9.965, 18.631], [2.704, 2.087, 23.886], [3.147, 6.11, 17.452], [9.705, 2.09, 23.887], [1.048, 4.395, 14.331], [9.904, 0.91, 20.186], [0.951, 8.487, 24.313], [0.955, 4.675, 22.793], [9.687, 6.04, 20.102], [6.601, 2.437, 19.324], [2.708, 0.84, 22.298], [5.18, 7.354, 19.519], [2.763, 3.82, 20.198], [4.451, 3.234, 24.314], [6.242, 5.918, 20.203], [4.287, 8.833, 18.62], [9.708, 3.559, 22.5], [7.948, 0.797, 24.256], [0.954, 4.84, 20.647], [0.961, 6.047, 24.262], [0.954, 9.926, 22.785], [7.638, 7.995, 17.258], [2.71, 6.09, 22.306], [2.704, 8.815, 22.504], [9.705, 6.086, 22.309], [7.957, 6.046, 24.264], [2.894, -0.156, 18.291], [6.068, 0.789, 20.135], [6.203, 0.837, 22.3], [4.456, 8.484, 24.312], [6.206, 7.338, 23.891], [4.695, 0.185, 15.092], [6.191, 7.9, 14.969], [9.705, 7.342, 23.888], [4.729, 5.133, 16.732], [6.812, 5.376, 18.301], [6.203, 2.089, 23.884], [7.957, 4.676, 22.791], [4.455, 6.044, 24.268], [4.38, 10.033, 20.596], [7.31, 0.365, 14.526], [8.705, 8.2, 14.063], [7.969, -0.128, 20.603], [0.537, 3.54, 18.282], [4.486, 7.816, 16.848], [9.037, 4.294, 12.03], [4.768, 3.874, 13.518], [1.128, 9.191, 12.275], [9.746, -0.064, 13.526], [9.489, 2.38, 18.943], [2.611, 7.613, 18.607], [1.425, 6.841, 13.471], [2.469, 4.359, 18.309], [8.229, 3.501, 14.611], [7.258, 6.842, 13.595], [9.336, 1.357, 17.079], [0.423, 4.786, 11.651], [2.832, 0.889, 13.471], [9.966, 7.722, 19.072], [1.29, 9.299, 14.842], [4.486, 8.746, 15.061], [3.973, 6.863, 11.865], [3.645, 2.828, 12.195], [4.56, 2.622, 16.905], [0.826, 8.949, 17.314]]}, "run_times": ["melt and quench of 2 cells with the learned potential PET-MAD, 64 runs (168 atoms): 3,238 to 5,884 s each on 4 vCPUs (AMD EPYC, Intel Xeon).", "r²SCAN relaxation, 128 runs (168 atoms): 125 to 979 s each on 16 vCPUs (AMD EPYC, Intel Xeon).", "HSE06 single point, 4 runs (168 atoms): 448 to 914 s each on 16 vCPUs (AMD EPYC, Intel Xeon)."]}